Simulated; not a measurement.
{"material": "amorphous La₄₁Si₄₀Zr₁₉ oxide", "nominal_atomic_percent": {"La": 14.67, "O": 64.22, "Si": 14.31, "Zr": 6.8}, "how_its_cells_were_made": "The learned potential PET-MAD-S 1.6 cooled 6 melts of about 100 atoms (starting temperature 3800 to 4400 K) at 84 to 97 K/ps, with its pressure corrected to DFT's, to 45% of their starting temperature, and then to 300 K in a few ps. VASP, in r²SCAN+rVV10 without spin, then relaxed each glass's atoms and volume at 0 K. Springs kept the hot anions from pairing. So fast a quench leaves more disorder than a real glass has, and the composition may really crystallise or unmix.", "cell": "Number 6 of 6. One cell's values scatter about the glass's.", "atoms_in_the_cell": {"La": 16, "O": 66, "Si": 14, "Zr": 7}, "structure": {"method": "A learned potential's quench, last relaxed in r²SCAN+rVV10 by our DFT code.", "cubic_cell_side_angstrom": 11.412, "positions_angstrom": {"La": [[10.96, 5.38, 5.98], [6.35, 11.03, 11.29], [6.63, 6.38, 1.31], [8.69, 4.95, 8.92], [0.75, 6.09, 10.26], [5.09, 4.64, 8.96], [4.44, 1.17, 3.03], [8.3, 3.33, 3.51], [2.29, 4.3, 2.94], [3.96, 10.76, 8.22], [7.19, 10.93, 4.83], [0.59, 0.76, 2.59], [2.88, 2.84, 11.02], [9.47, 8.57, 10.88], [0.74, 9.72, 6.13], [4.32, 8.42, 3.72]], "O": [[1.7, 8.37, 3.09], [5.15, 3.21, 11.01], [2.82, 1.76, 6.34], [0.88, 4.21, 0.37], [8.65, 10.15, 2.86], [4.88, 8.59, 8.07], [3.54, 6.4, 7.43], [2.06, 0.22, 4.45], [8.73, 7.06, 1.14], [9.97, 6.66, 9.87], [2.11, 0.31, 10.58], [10.42, 3.82, 7.73], [1.76, 4.62, 6.3], [8.23, 1.0, 6.36], [0.57, 9.49, 10.65], [2.44, 7.55, 11.29], [8.74, 5.73, 3.87], [4.92, 6.68, 10.54], [11.01, 9.91, 1.79], [6.88, 3.32, 8.21], [4.22, 3.49, 3.86], [10.11, 8.06, 3.56], [4.14, 10.04, 10.54], [2.48, 2.17, 1.84], [0.48, 5.89, 3.48], [0.31, 1.08, 6.33], [5.27, 0.92, 6.77], [8.83, 11.27, 0.43], [7.14, 4.77, 10.74], [8.1, 8.57, 8.58], [0.87, 6.36, 7.98], [4.34, 0.7, 0.61], [1.59, 10.49, 8.35], [9.92, 3.59, 10.67], [7.53, 2.06, 11.12], [10.99, 0.33, 9.75], [4.78, 3.53, 6.44], [3.23, 8.92, 6.2], [6.65, 6.26, 8.45], [4.0, 2.14, 8.65], [5.13, 10.61, 4.05], [5.33, 7.36, 5.75], [8.88, 6.7, 6.7], [3.36, 5.19, 0.72], [6.29, 11.29, 9.06], [7.78, 8.8, 5.88], [9.77, 3.26, 5.28], [6.45, 4.84, 4.85], [10.11, 4.27, 1.88], [2.96, 6.41, 4.07], [8.99, 1.66, 8.71], [2.55, 4.66, 9.02], [1.1, 2.6, 4.26], [11.01, 1.94, 0.71], [6.78, 3.84, 1.68], [2.53, 10.39, 1.41], [10.21, 9.09, 7.11], [6.59, 7.59, 3.41], [10.84, 10.56, 4.29], [7.01, 8.67, 11.09], [6.29, 2.23, 4.5], [0.82, 7.48, 5.46], [6.9, 0.46, 2.2], [11.34, 7.23, 0.93], [4.48, 7.48, 1.55], [9.39, 1.26, 2.75]], "Si": [[3.76, 6.7, 0.32], [0.89, 10.82, 9.77], [4.18, 7.76, 6.81], [2.16, 5.45, 7.6], [1.56, 1.5, 5.35], [1.49, 7.07, 4.07], [8.48, 0.17, 2.02], [5.45, 3.58, 4.91], [10.84, 3.57, 0.61], [3.27, 10.99, 0.11], [8.81, 8.33, 7.1], [6.68, 3.41, 0.11], [10.19, 9.6, 3.19], [4.19, 2.14, 7.06]], "Zr": [[7.27, 6.77, 5.04], [10.07, 6.37, 2.43], [10.03, 2.1, 6.82], [6.28, 7.93, 9.35], [1.23, 8.73, 1.12], [7.06, 1.41, 7.98], [9.55, 1.5, 10.61]]}}, "density": {"method": "The volume that VASP's r²SCAN+rVV10 gave after the learned potential's quench.", "known_error": "It was 4% from the measured density (root mean square) in 45 oxide glasses and dense films.", "g_per_cm3": 4.82}, "thermal_conductivity": {"method": "Calculated by the harmonic theory of Allen and Feldman, in r²SCAN+rVV10 without spin, by our plane-wave PAW DFT code. That relaxed the cell's atoms again at its volume, to 0.003 eV/Å, and found its force constants by perturbation theory, at 500 eV and Γ. They were interpolated to 4×4×4 wavevectors, with the long-ranged forces of the Born charges. A mode's diffusivity sums its couplings to the others by the heat flux, and we gave that sum's delta function a Gaussian's standard deviation of 1 meV, which is four spacings of the lower half of the modes. The modes have Bose–Einstein statistics, and the structure is frozen at every temperature. Anharmonicity, the long free paths of sound waves, any electrons' heat and a film's interfaces are left out.", "known_error": "It usually reads low, and it failed its check on films. For about 55 bulk oxide glasses at room temperature, it gave a median 0.8 of the measured value, and 0.65 to 1.1 for eight in ten. About a quarter of those were measured as diffusivities, which we multiplied by our own heat capacities. For 19 oxide and nitride films the median was 0.8 too, but that range was 0.5 to 1.6, and it predicted the changes between one laboratory's films no better than assuming none. In–Zn and In–Ga–Zn oxides read 0.45 to 0.75, and no oxide of Hf or Zr could be checked. Other temperatures are nearly unchecked, and the cold values can be much lower still, as Si₃N₄'s was at 100 K.", "at_300_k_w_per_m_k": 0.658, "along_x_y_and_z_at_300_k_w_per_m_k": [0.766, 0.597, 0.611], "by_temperature_w_per_m_k": {"100 K": 0.38, "150 K": 0.492, "200 K": 0.568, "250 K": 0.62, "300 K": 0.658, "400 K": 0.707, "500 K": 0.735, "600 K": 0.753}}, "dielectric_response": {"method": "Perturbation theory in r²SCAN+rVV10 by our DFT code, on a shifted 2×2×2 mesh, with the ions' part from the harmonic modes at Γ. One soft mode can dominate that part in a cell.", "known_error": "These weren't themselves checked against measurements. In 356 oxide cells both constants were a median 2% above those of a method in VASP, whose static constant erred by about 25% against measured oxides. That one was 1.6 to 1.8 times too high for five of nine films with much La or Zr, and only 0.4 to 0.6 of the four highest measured constants, those of Nb₂O₅, SrTa₂O₆, LaLuO₃ and a bismuth borate.", "electronic_dielectric_constant": 3.5, "static_dielectric_constant": 15.8, "mean_born_charges_e": {"La": 4.08, "O": -2.18, "Si": 3.25, "Zr": 4.75}}, "run_times": ["r²SCAN+rVV10 relaxation, perturbation theory with a field and Allen–Feldman sums in our DFT code (103 atoms): 616 s on 16 vCPUs (AMD EPYC)."]}